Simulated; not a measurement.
{"title": "HCl splitting its H–Cl bond, from starts over InCl and O, on bare bixbyite In₂O₃(111) (after 1 HCl)", "sort": "a cation's further halogenation", "process": "chemical etching, by neutral molecules or atoms in a vacuum, with no ions, light or solvent", "equation": "*InCl + HCl(g) → *InCl–Cl + H (on 1 O)", "notation": "A star marks an atom that is bound to the rest of the solid, a dot a dangling bond, and (g) one molecule or atom in the gas. A cation is written with every halogen that touches it, shared ones included, and without its other anions, so that isn't its valence.", "surface": "bare bixbyite In₂O₃(111). The surface had already been through *In + *O + HCl(g) → *In–Cl + *O–H. Each earlier step gave the lowest such product that a search found, whatever its barrier.", "molecules": ["HCl, hydrogen chloride"], "series": [{"series": "A molecule parts over two of the surface's atoms (the etchant: HCl; the proton's relay: none; the earlier steps: 1 × HCl on one cation; the atoms to which its halves are drawn: a cation and O)", "what_changes": "the surface and its site", "here": "bare bixbyite In₂O₃(111); In and O"}, {"series": "A molecule parts over two of the surface's atoms (the etchant: HCl; the proton's relay: none; the surface: bare bixbyite In₂O₃(111); the atoms to which its halves are drawn: In and O; the earlier steps' gas: HCl)", "what_changes": "the number of earlier steps on that atom", "here": "1"}, {"series": "A molecule parts over two of the surface's atoms (the etchant: HX; the proton's relay: none; the surface: bare bixbyite In₂O₃(111); the earlier steps: 1 × HX on one In; the atoms to which its halves are drawn: In and O)", "what_changes": "the halogen X", "here": "Cl"}], "method": {"slab": "The slab was cut from the bulk crystal, with 3 trilayers, of which the lowest is held. Its back is bare and relaxed. For this record DFT relaxed all but the 40 held atoms of the slab's 122 (In₄₈HO₇₂Cl), in a periodic cell of 14.32 by 14.32 Å at 120° (1.78 nm²) that is 25 Å high. The cell's sides and the held atoms' places were set beforehand, with our DFT code, another plane-wave PAW code.", "dft": "Plane-wave PAW DFT in VASP 6.6.1, with a cutoff of 500 eV, the Γ point alone, Gaussian smearing of 0.01 eV and a dipole correction. Each gas is one molecule in a box, at the same cutoff. The PAW datasets are VASP's Cl_h, H_GW, In_d and O_GW_new, whose projectors are applied in real space on slabs. Structures were converged on r²SCAN+rVV10's own forces, to 0.03 eV/Å unless a doubt says otherwise, by our optimiser, in which a learned potential only chooses the next point. A few later relaxations took BFGS steps instead. Each energy is then a single point from a fresh start, with its total moment held at a whole number. Where a closed shell on a slab had orbitals that polarise easily, or a narrow gap, a start with opposed moments was tried too, and a triplet if that won, if the gap was narrow or, in r²SCAN+rVV10, if one atom had filled and empty levels close together. A molecule with a small gap was tried at other total moments. Other methods began from r²SCAN+rVV10's moments, and on a slab kept an open shell's total. The lowest state is given, and that search can miss a lower one. The values in HSE06-D3(BJ), rev-vdW-DF2 and RPBE are such single points on r²SCAN+rVV10's structures, and not those methods' own minima or saddles. RPBE has no dispersion term, so can put a state that dispersion binds, as it does a large adsorbed molecule, far too high. Short launches in RPBE start each run, seed its spins, and print the charges of r²SCAN+rVV10's orbitals, which they then hold still. Their energies and forces, of which VASP can warn, aren't used. HSE06's exact exchange is on VASP's coarser grid (PRECFOCK = Fast), which by an estimate puts about 1% of such cases off by 0.02 to 0.05 eV, or over 10% of a small value.", "search": "Paths were searched with the potential PET-MAD (PET-MAD-S 1.6, learned from r²SCAN without spin), with D3(BJ) added. From 5 choices of reacting atoms it relaxed 80 poses with the bonds half made, tried to climb from 6 of them to saddles, and drove the bonds from 10 other starts, and found 5 paths, repeats included. The choices were of these sorts: over two bonded atoms; over two atoms that aren't bonded. One of the lowest paths was then tried in DFT. A lower path, or another reaction altogether, may exist. Any barrier between the gas and the path's start wasn't searched for in DFT. Beside those counts, a second search from 27 new starts, with another learned potential, offered DFT one further path. DFT also relaxed an adsorbed form that was built from a like step's. That gave the adsorbed complex.", "zero_point_terms": "They are harmonic, from the vibrations of 12 atoms at and around the reacting bonds, with all the others held. DFT's are from central differences of 0.03 Å, which soften the turning of an X–H, so that a free H₂'s or HF's reads up to about 200i cm⁻¹. "}, "known_errors": ["This sort of step hasn't been checked against measurements. Where 17 saddles from the same search were set against experiments, mostly for small molecules on silicon and metals, r²SCAN+rVV10's energy from the gas was off by 0.38 eV on average (70% of their mean size), and too low in 16. These checks, and any counts of repeated searches, are from calculations in our DFT code, another code. The quickest 26 of 28 steps that were searched afresh in both codes had the same sort of outcome, though in one a search found only a part of the path. Their r²SCAN+rVV10 barriers and other energies differed by a mean 0.018 eV (under 2%), and by at most 0.05 eV but for two reaction energies (0.13 and 0.28 eV), whose searches probably found different products. The other 2 weren't compared.", "In a random 44 steps with a whole barrier, a harder search from another seed moved that by a mean 0.04 eV (3%), and lowered no highest saddle by over 0.05 eV, but in two it found only a barrier 0.3 or 0.5 eV (5 or 48%) higher. Of eight with a partial or stray path, it lowered one by 1.05 eV (75% of those barriers' mean). Of 11 with no barrier, it gave a saddle in one. ", "Energies are electronic ones, extrapolated to no smearing, with no zero-point, thermal or entropy terms and no spin–orbit coupling. They hold for this slab and coverage, and the slab's size wasn't varied for this case.", "A surface that earlier steps prepared may not be in its lowest form. "], "doubts": ["Some of these results are doubtful; see the notes after them."], "reacting_bonds": {"mechanism_searched": "The molecule's Cl goes to In. Its H is drawn towards O, but may end elsewhere.", "site_and_mechanism": "over two bonded atoms", "bonds_to_form": ["In103–Cl123"], "bonds_to_break": ["Cl123–H124"], "pairs_that_the_search_drew_together": ["O115–H124"], "bonds_free_to_break_or_stay": ["In103–O115"]}, "outcome": "No barrier was found along this path. DFT followed it downhill to the reacted state. It starts 0.29 eV below the reactants apart, with the gas's nearest atom 2.4 Å from one of the surface's. The gas can also stay whole, as the adsorbed complex, and the barrier from that is unknown. The reacting atom loses a halogen on the way, so the path doesn't end in the named product.", "values": [{"quantity": "barrier from the path's start to its end", "definition": "No saddle was found, in r²SCAN+rVV10. The other methods didn't test that.", "eV": {"r²SCAN+rVV10": 0.0}}, {"quantity": "adsorption energy", "definition": "The energy of the adsorbed complex less that of the reactants apart. It's negative where the gas binds, before it reacts. Only places near the reacting sites were searched.", "eV": {"r²SCAN+rVV10": -0.61, "HSE06-D3(BJ)": -0.59, "rev-vdW-DF2": -0.49, "RPBE": -0.02}, "agreement": "The slab's 3 methods with dispersion agree on the sign, and span 0.12 eV, or 20% of r²SCAN+rVV10's value.", "zero_point_term_to_add_eV": {"r²SCAN+rVV10": 0.03}}, {"quantity": "reaction energy, with further reactions", "definition": "The energy of the path's end less that of the reactants apart. It's negative where the step releases energy. The product is the minimum in which this path ends, and may not be the lowest. It isn't that of the equation as written, since other bonds have changed too (in the path's end, In103–Cl121 parted).", "eV": {"r²SCAN+rVV10": -1.29, "HSE06-D3(BJ)": -1.35, "rev-vdW-DF2": -1.07, "RPBE": -0.55}, "agreement": "The slab's 3 methods with dispersion agree on the sign, and span 0.28 eV, or 22% of r²SCAN+rVV10's value. RPBE, without dispersion, has the same sign as r²SCAN+rVV10.", "zero_point_term_to_add_eV": {"r²SCAN+rVV10": 0.15}}], "states": {"about": "All of these are r²SCAN+rVV10's, unless a key names another method. An atom's number is its place in the cell, and a bonded neighbour is any atom within about 1.3 times the sum of the covalent radii, which at a saddle can be a mere contact. Energies count from the surface before the step, with any arriving gas far away. Stiff vibrations are the harmonic ones above 1300 cm⁻¹, of the atoms around the reacting bonds alone. A slab's gap and edges are those of the whole thin slab at its k-points, surface states and underside included, so they aren't the material's own. Where a molecule has no bound empty level, its LUMO is a state of its box. The dipole is the whole cell's, and is positive where its positive end is on top. Bader's charges are from VASP's smooth valence density, in basins that critic2 found, and in tests lay up to 0.23 e from those of our DFT code (about 6% of Si's, and 10% of H's). ", "in_order": [{"state": "the surface before the step", "is": "a minimum", "lengths_Å": {"In103–O115": 2.15}, "stiff_vibrations_per_cm": [3777], "bonded_neighbours_Å": {"In103": "O88 2.13, O85 2.15, O115 2.15, O83 2.20, O118 2.29, Cl121 2.64", "O115": "In106 2.11, In98 2.15, In103 2.15"}, "bader_charges_e": {"In103": 1.91, "O115": -1.24}, "gap_eV": {"r²SCAN+rVV10": 1.41, "HSE06-D3(BJ)": 2.38}, "band_edges_from_the_vacuum_eV": {"r²SCAN+rVV10": {"highest_filled": -6.49, "lowest_empty": -5.08}, "HSE06-D3(BJ)": {"highest_filled": -7.2, "lowest_empty": -4.82}}, "dipole_e_Å": -0.01}, {"state": "the arriving gas", "is": "a molecule of HCl", "lengths_Å": {"Cl123–H124": 1.28}, "stiff_vibrations_per_cm": [2979], "bonded_neighbours_Å": {"Cl123": "H124 1.28", "H124": "Cl123 1.28"}, "bader_charges_e": {"Cl123": -0.3, "H124": 0.3}, "homo_lumo_gap_eV": {"r²SCAN+rVV10": 7.79, "HSE06-D3(BJ)": 8.3}}, {"state": "the adsorbed complex", "is": "a minimum off the path, the lowest that was found with the gas whole, which may lie at another site", "energy_eV": -0.61, "lengths_Å": {"Cl123–H124": 1.38, "Cl123–In97": 2.8, "H124–Cl121": 1.84}, "stiff_vibrations_per_cm": [1790, 3776], "bonded_neighbours_Å": {"In97": "O90 2.10, O114 2.11, O71 2.19, O91 2.22, O85 2.25, Cl123 2.80", "Cl121": "In103 2.79, In99 2.81", "Cl123": "H124 1.38, In97 2.80", "H124": "Cl123 1.38"}, "bader_charges_e": {"In97": 1.89, "Cl121": -0.65, "Cl123": -0.47, "H124": 0.41, "sum over the atoms from the gas": -0.06}, "gap_eV": {"r²SCAN+rVV10": 1.42, "HSE06-D3(BJ)": 2.39}, "dipole_e_Å": -0.01, "other_bonds_since_the_reactants": "In97–Cl123 formed"}, {"state": "the path's start", "is": "no minimum, but the point from which DFT's free relaxation began, as the potential's search placed it", "energy_eV": -0.29, "lengths_Å": {"In103–Cl123": 4.16, "Cl123–H124": 1.29, "O115–H124": 2.4, "In103–O115": 2.16}}, {"state": "the path's end", "is": "a minimum", "energy_eV": -1.29, "lengths_Å": {"In103–Cl123": 2.47, "Cl123–H124": 2.17, "O115–H124": 0.98, "In103–O115": 2.6}, "stiff_vibrations_per_cm": [3520, 3748], "bonded_neighbours_Å": {"In103": "O85 2.12, O88 2.13, O83 2.18, O118 2.32, O115 2.60, Cl123 2.47", "O115": "H124 0.98, In106 2.14, In98 2.19, In103 2.60", "Cl123": "In103 2.47", "H124": "O115 0.98"}, "bader_charges_e": {"In103": 1.88, "O115": -1.34, "Cl123": -0.64, "H124": 0.67, "sum over the atoms from the gas": 0.03}, "gap_eV": {"r²SCAN+rVV10": 1.43, "HSE06-D3(BJ)": 2.4}, "dipole_e_Å": -0.31, "other_bonds_since_the_reactants": "In97–Cl121 formed, and In103–Cl121 parted"}]}, "structures": {"about": "Positions in Å of the reacting groups and the atoms that hold them, with the vacuum along +z. The minima and saddles are r²SCAN+rVV10's. The slab is periodic in its plane, so two bonded atoms may be printed a cell apart.", "the path's start": "O83 12.62 0.88 12.01; O85 10.76 -1.72 12.14; O88 9.07 0.78 12.22; In98 12.75 2.94 12.93; In103 10.88 0.17 13.14; In106 8.95 2.88 13.10; O115 10.87 2.24 13.78; O118 12.59 -0.99 14.12; Cl121 9.06 -0.82 14.81; Cl123 11.26 1.07 17.19; H124 10.95 1.71 16.12", "the path's end": "O83 12.57 0.92 12.09; O85 10.77 -1.71 12.16; O88 9.10 0.78 12.42; In98 12.88 3.02 12.83; In103 10.93 0.10 13.27; In106 8.78 2.93 13.08; O115 10.85 2.68 13.56; O118 12.73 -1.13 14.07; Cl121 8.74 -1.70 14.81; Cl123 10.86 0.71 15.66; H124 10.92 2.55 14.53"}, "notes_on_the_results": {"doubts": ["By the path's end, In103–Cl121 parted too. The search didn't ask for that, and the energies include it."]}, "run_times": ["search for the lowest product with the learned potential PET-MAD and D3(BJ), 2 runs (122 to 124 atoms): 365 to 486 s each on 16 vCPUs (AMD EPYC).", "r²SCAN+rVV10 relaxation in VASP, with the learned potential PET-MAD choosing the steps (120 atoms): 1,173 s on 16 vCPUs (AMD EPYC).", "r²SCAN+rVV10 single point in VASP, after a rough start in RPBE, 10 runs (120 to 124 atoms): 497 to 959 s each on 32 vCPUs (AMD EPYC, Intel Xeon).", "r²SCAN+rVV10 relaxation of a molecule in VASP, with the learned potential PET-MAD choosing the steps (2 atoms): 57 s on 8 vCPUs (AMD EPYC).", "r²SCAN+rVV10 single point of a molecule in VASP, after a rough start in RPBE (2 atoms): 91 s on 8 vCPUs (AMD EPYC).", "r²SCAN+rVV10 relaxation in VASP, with the learned potential PET-MAD choosing the steps, 5 runs (122 to 124 atoms): 882 to 3,416 s each on 32 vCPUs (AMD EPYC).", "relaxations with the learned potential PET-MAD and D3(BJ) (122 atoms): 179 s on 8 vCPUs (AMD EPYC).", "search for the step's paths with the learned potential PET-MAD and D3(BJ) (124 atoms): 779 s on 16 vCPUs (AMD EPYC).", "starts for a second search with the learned potential PET-MAD and D3(BJ) (124 atoms): 251 s on 8 vCPUs (AMD EPYC).", "searches for saddles and their ends with a learned potential, and not DFT (124 atoms): 41 s on one shared H100.", "single points on a second search's paths with the learned potential PET-MAD and D3(BJ) (124 atoms): 50 s on 4 vCPUs (AMD EPYC).", "r²SCAN+rVV10 search for saddles and their ends in VASP, with the learned potential PET-MAD choosing the steps (124 atoms): 5,128 s on 32 vCPUs (AMD EPYC).", "r²SCAN+rVV10 relaxation in VASP, by BFGS steps, 2 runs (122 to 124 atoms): 2,327 to 3,166 s each on 32 vCPUs (AMD EPYC).", "rev-vdW-DF2 single point of a molecule in VASP, after a rough start in RPBE (2 atoms): 48 s on 8 vCPUs (AMD EPYC).", "RPBE single point of a molecule in VASP, after a rough start in RPBE (2 atoms): 26 s on 8 vCPUs (AMD EPYC).", "HSE06-D3(BJ) single point of a molecule in VASP, after a rough start in RPBE (2 atoms): 37 s on 8 vCPUs (AMD EPYC).", "rev-vdW-DF2 single point in VASP, after a rough start in RPBE, 3 runs (122 to 124 atoms): 377 to 509 s each on 16 vCPUs (AMD EPYC).", "RPBE single point in VASP, after a rough start in RPBE, 3 runs (122 to 124 atoms): 339 to 512 s each on 16 vCPUs (AMD EPYC, Intel Xeon).", "HSE06-D3(BJ) single point in VASP, after a rough start in RPBE, 3 runs (122 to 124 atoms): 1,376 to 2,513 s each on 32 vCPUs (AMD EPYC).", "r²SCAN+rVV10 force constants by finite differences in VASP, 3 runs (122 to 124 atoms): 8,984 to 13,376 s each on 32 vCPUs (AMD EPYC, Intel Xeon).", "r²SCAN+rVV10 force constants by finite differences in VASP (2 atoms): 359 s on 8 vCPUs (AMD EPYC)."]}